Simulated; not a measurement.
{"material": "amorphous Si₁₄Ge₅Se₈₁", "nominal_atomic_percent": {"Ge": 5.0, "Se": 81.0, "Si": 14.0}, "how_its_cells_were_made": "A learned potential (a NEP) cooled 6 melts of about 100 atoms (starting temperature 1200 K) at 0.7 K/ps, under 0.3 GPa, and another, PET-MAD, annealed them. VASP, in r²SCAN+rVV10 without spin, then relaxed each glass's atoms and volume at 0 K. The melts were cooled under a load, which was chosen to bring six trial glasses near their measured densities. So fast a quench leaves more disorder than a real glass has, and the composition may really crystallise or unmix.", "cell": "Number 4 of 6. One cell's values scatter about the glass's.", "atoms_in_the_cell": {"Ge": 5, "Se": 81, "Si": 14}, "structure": {"method": "A learned potential's quench, last relaxed in r²SCAN+rVV10 by our DFT code.", "cubic_cell_side_angstrom": 14.484, "positions_angstrom": {"Ge": [[4.1, 3.7, 6.73], [12.85, 12.98, 4.69], [13.84, 9.61, 5.31], [9.69, 5.09, 1.41], [7.98, 10.04, 9.98]], "Se": [[11.48, 11.66, 13.62], [0.71, 0.99, 3.23], [2.95, 9.55, 4.94], [7.65, 10.75, 6.56], [12.3, 5.6, 10.91], [11.3, 11.94, 9.97], [5.09, 0.29, 6.52], [2.19, 2.77, 3.64], [10.3, 3.11, 12.84], [11.92, 8.38, 5.96], [3.49, 13.36, 10.65], [11.65, 5.18, 2.74], [6.88, 6.92, 13.18], [12.34, 3.41, 9.89], [2.6, 5.38, 5.89], [6.38, 1.43, 9.47], [10.38, 6.73, 14.32], [5.52, 3.41, 4.81], [8.64, 3.89, 11.33], [9.28, 9.28, 11.83], [9.19, 2.99, 0.4], [3.37, 13.55, 1.33], [1.58, 3.69, 8.93], [14.01, 2.09, 10.88], [14.36, 11.2, 7.03], [0.26, 10.15, 10.69], [0.87, 11.16, 2.3], [0.44, 13.14, 5.78], [4.63, 10.29, 14.07], [11.01, 6.67, 9.34], [9.49, 5.39, 5.9], [1.7, 13.16, 12.14], [14.09, 13.42, 0.64], [2.22, 5.1, 10.77], [2.39, 12.59, 8.68], [7.93, 14.08, 4.29], [12.94, 8.96, 11.66], [2.38, 5.73, 1.66], [4.3, 14.22, 4.35], [13.35, 5.12, 6.49], [7.49, 12.36, 10.03], [9.16, 8.48, 3.8], [6.79, 11.12, 14.11], [4.18, 11.59, 7.52], [2.01, 7.49, 13.12], [13.27, 10.93, 3.26], [6.24, 7.34, 5.33], [9.11, 9.49, 7.95], [13.74, 7.99, 1.25], [0.74, 7.35, 8.63], [13.79, 4.9, 14.08], [12.81, 0.46, 12.07], [5.19, 5.45, 13.9], [3.82, 9.31, 7.16], [9.85, 0.67, 10.03], [3.35, 1.55, 7.46], [9.53, 12.98, 13.18], [9.63, 11.54, 2.55], [6.65, 13.1, 0.96], [1.59, 10.85, 12.49], [5.07, 0.84, 12.66], [7.46, 0.71, 12.98], [6.61, 6.93, 10.85], [13.26, 2.86, 5.72], [4.38, 8.72, 1.37], [6.0, 10.74, 3.62], [1.11, 8.16, 4.71], [5.13, 3.34, 10.12], [5.47, 2.19, 1.6], [5.59, 4.72, 8.32], [12.84, 0.88, 14.36], [12.18, 1.51, 7.19], [2.04, 1.88, 14.25], [9.61, 3.17, 4.94], [5.83, 9.06, 10.27], [7.62, 5.28, 2.56], [12.24, 8.48, 8.34], [9.73, 1.85, 6.77], [2.9, 6.96, 9.54], [10.99, 12.29, 5.98], [11.7, 0.12, 3.38]], "Si": [[7.31, 9.3, 4.85], [4.1, 0.98, 0.27], [8.05, 1.72, 10.97], [10.02, 13.2, 4.1], [11.23, 10.48, 11.72], [0.94, 5.37, 7.46], [1.39, 0.21, 1.2], [0.74, 6.53, 0.29], [3.63, 6.93, 0.19], [12.37, 6.22, 0.84], [4.32, 1.91, 3.59], [8.18, 6.51, 4.4], [7.51, 12.3, 2.9], [9.51, 13.05, 10.85]]}}, "density": {"method": "The volume that VASP's r²SCAN+rVV10 gave after the learned potential's quench.", "known_error": "It was about 4% under the measured density in 32 chalcogenide glasses and films.", "g_per_cm3": 3.91}, "thermal_conductivity": {"method": "Calculated by the harmonic theory of Allen and Feldman, in r²SCAN+rVV10 without spin, by our plane-wave PAW DFT code. That relaxed the cell's atoms again at its volume, to 0.003 eV/Å, and found its force constants by perturbation theory, at 300 eV and Γ. They were interpolated to 4×4×4 wavevectors, with the long-ranged forces of the Born charges. A mode's diffusivity sums its couplings to the others by the heat flux, and we gave that sum's delta function a Gaussian's standard deviation of 0.4 meV, which is four spacings of the lower half of the modes. The modes have Bose–Einstein statistics, and the structure is frozen at every temperature. Anharmonicity, the long free paths of sound waves, any electrons' heat and a film's interfaces are left out.", "known_error": "It usually reads low, and it failed its check on changes. For about 35 chalcogenide glasses and films at room temperature, it gave a median of about 0.75 of the measured value, and 0.6 to 1.15 for eight in ten. Most bulk selenides read about 0.7, as did Ge₂Sb₂Te₅, the best-measured film, while one laboratory's films and two Te-rich glasses mostly read high. It followed the changes among bulk Ge–Ga–Se glasses, but among like tellurides it did worse than assuming none. Other temperatures are unchecked, and many such glasses soften or crystallise below 600 K.", "at_300_k_w_per_m_k": 0.126, "along_x_y_and_z_at_300_k_w_per_m_k": [0.134, 0.114, 0.13], "by_temperature_w_per_m_k": {"100 K": 0.115, "150 K": 0.121, "200 K": 0.123, "250 K": 0.125, "300 K": 0.126, "400 K": 0.127, "500 K": 0.127, "600 K": 0.128}}, "dielectric_response": {"method": "Perturbation theory in r²SCAN+rVV10 by our DFT code, on one shifted k-point, with the ions' part from the harmonic modes at Γ. One soft mode can dominate that part in a cell.", "known_error": "These weren't checked against measurements, and defect levels in a quenched cell's gap can inflate them. In 99 chalcogenide cells the electronic constant was a median 6% above that of a method in VASP, and the static one 9%.", "electronic_dielectric_constant": 6.14, "static_dielectric_constant": 8.24, "mean_born_charges_e": {"Ge": 2.34, "Se": -0.54, "Si": 2.31}}, "run_times": ["r²SCAN+rVV10 relaxation, perturbation theory with a field and Allen–Feldman sums in our DFT code (100 atoms): 1,264 s on 16 vCPUs (AMD EPYC)."]}